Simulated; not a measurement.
{"formula": "La5Pd2Ge2", "space_group": "Cmce", "property": "orbital make-up of the electronic states", "method": {"name": "r²SCAN, with Löwdin's projections of the states", "program": "our DFT code", "known_error": "In our tests on 61 crystals, our DFT code and VASP agreed within 0.05 eV on a centre and 1 point on a share nine times in ten, but another choice of orbitals often changes a share by 10 to 60% of itself, and typically moves a centre by 0.1 eV, or by 0.3 for an early metal's d and 0.7 for a metal's p."}, "notes": ["Our DFT code projects the states on free atoms' orbitals, made orthogonal by Löwdin's method, and our own script averages over energy, so counts and shares are approximate.", "A shell's centre is the mean energy of the middle 80% of its filled states, over all its element's atoms, and its marks are the means around their 10% and 90% points. Its count includes its share of the bonds, so a formally empty shell has one too.", "Energies are from the Fermi level, and states are counted down to −12 eV, or −17 for La 5d, Ge 4s and Ge 4p. A shell may have gaps between its marks, so its centre is a mean and needn't be a level. Weight in a distant band can pull a mark far out, and the centre too.", "Densities of states are of both spins, and are converged to about 5%, except beside narrow peaks and in dips. Those at the Fermi level are averaged over about 0.1 eV, so beside a steep edge they take in its tail.", "The rest of the states lies in shells that aren't named, such as most elements' outer s, or in no orbital, as between the atoms. Most metals' empty p shells aren't projected on, so their neighbours' counts and shares take in part of that weight.", "The d shell of La is wide enough to take in part of the neighbours' states, so its weight in the filled states and at the Fermi level can be too high.", "The f shell of La is empty in the free atom, so its count is mixed in from other states, and its weight in the filled states and at the Fermi level depends much on the projection."], "values": {"filled_shells": {"La 5d": {"electrons_per_atom": 2.1, "centre_eV": -1.79, "lower_mark_eV": -4.8, "upper_mark_eV": -0.2}, "La 4f": {"electrons_per_atom": 0.2, "centre_eV": -1.6, "lower_mark_eV": -3.8, "upper_mark_eV": -0.2}, "Pd 4d": {"electrons_per_atom": 9.2, "centre_eV": -3.33, "lower_mark_eV": -3.6, "upper_mark_eV": -2.8}, "Ge 4s": {"electrons_per_atom": 1.4, "centre_eV": -7.92, "lower_mark_eV": -8.7, "upper_mark_eV": -6.2}, "Ge 4p": {"electrons_per_atom": 2.8, "centre_eV": -1.8, "lower_mark_eV": -3.2, "upper_mark_eV": -0.6}}, "states_at_the_fermi_level_per_eV_per_atom": 0.87, "mean_states_per_eV_per_atom_in_ranges_from_the_fermi_level": {"−1.5 to 0 eV": 0.66, "−0.3 to 0 eV": 0.96, "0 to 0.3 eV": 0.76, "0 to 1.5 eV": 1.02}, "shares_at_the_fermi_level_percent": {"La 5d": 65, "Ge 4p": 9, "La 4f": 7, "Pd 4d": 3, "Ge 4s": 1, "the rest": 15}, "states_at_the_fermi_level_per_eV_per_atom_of_its_element": {"La 5d": 1.02, "La 4f": 0.1, "Pd 4d": 0.13, "Ge 4s": 0.038, "Ge 4p": 0.34}}, "structure": {"cell": {"a": 15.4, "b": 8.036, "c": 8.091}, "sites": [["La", "4a", 0, 0, 0], ["La", "16g", 0.1406, 0.1696, 0.333], ["Pd", "8d", 0.1997, 0, 0], ["Ge", "8f", 0, 0.1272, 0.6256]], "relaxed_in": "r²SCAN", "starting_structure": "a calculated one from the Alexandria database"}, "ground_state": {"method": "r²SCAN", "program": "our DFT code", "energy_above_hull_meV_per_atom": 95, "magnetic_order": "none"}, "notes_on_the_results": {"notes": ["Within 1.5 eV of the Fermi level the density of states, per eV and atom and averaged over about 0.1 eV, is highest (1.39) at the upper end of that range. Within 1.5 eV of the Fermi level it is lowest (0.21) at −0.75 eV."]}, "run_times": {"this_property": ["Our DFT code, r²SCAN single point with density of states (18 atoms, 5×5×5 k-mesh, 648-point k-mesh for the density of states): 1.9 min on 16 vCPUs (Intel Xeon)."]}}